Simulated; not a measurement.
{"formula": "Sb2Se3", "space_group": "Pnma", "property": "a dopant's or impurity's charge states, levels and formation energy", "of": {"defect": "Pt on Sb's site", "site": ["Sb", "4c", 0.0304, 0.25, 0.171]}, "series": ["Guests on Sb's site in Sb2Se3 (Pnma)", "Pt on Sb's site in different crystals"], "results": {"r²SCAN+rVV10": {"method": {"name": "r²SCAN+rVV10 supercell at one k-point, searched from several starting structures in PBEsol, corrected for its size, and set against HSE06's band edges, with the energies of the states that are stable or nearly so from a larger supercell of 120 atoms at four k-points", "program": "VASP 6.6.1 for the supercells and the alignment of the band edges, and our DFT code for the host's permittivities, gap in HSE06 and competing phases, with our own scripts for the search, the relaxations and the size correction", "known_error": "As it's run here, against 33 measured levels of 4d and 5d metals on a site (21 in Si or Ge), this method was 0.18 eV off on average, or 14% of the gap (35% at worst), and mostly too high, where guessing mid-gap is 26% off. Any that it didn't find in the gap (5) count as at its edge. That passed our mark. The tests of the method as it's run here weren't blind: the calculation, and our rules for which values count, were refined after results on those cases had been seen, though nothing was fitted to them. Formation energies were checked only for 8 interstitial 3d metals in Si, and were 0.43 eV (16%) from measured ones on average, and mostly too low.", "formation_energies": "They are VASP's, all raised by 0.04 eV, which is our DFT code's difference from it on single points at a charge of −1, each with its own elements. That is because VASP's PAW files here are lighter."}, "values": {"host_band_gap_in_HSE06_eV": 1.41, "stable_charges": [3, 1, -1, -3], "transition_levels": [{"charges": "+3/+1", "above_valence_band_eV": 0.27, "below_conduction_band_eV": 1.14}, {"charges": "+1/-1", "above_valence_band_eV": 0.41, "below_conduction_band_eV": 1.0}, {"charges": "-1/-3", "above_valence_band_eV": 1.2, "below_conduction_band_eV": 0.21}], "formation_energy_with_fermi_level_at_valence_band_top_eV": {"+3": 0.39, "+2": 1.08, "+1": 0.93, "0": 1.66, "-1": 1.75, "-2": 3.36, "-3": 4.16}, "formation_energy_with_fermi_level_in_mid_gap_eV": 1.05, "growth_for_these_energies": {"favours_the_defect": "most", "chemical_potentials_from_elements_at_0_K_eV": {"Pt": -0.86, "Sb": -0.37}, "in_equilibrium_with": ["solid PtSe₂ from the Materials Project", "solid PtSb₂ from the Materials Project"]}, "capture_of_a_carrier": {"check_of_the_relaxation_energy": {"method": "r²SCAN+rVV10 in VASP, on its own structures, corrected for each cell's size", "in_the_first_supercell_at_one_k_point_eV": 0.31, "in_120_atoms_with_four_k_points_eV": 0.43}, "doubt": "In r²SCAN+rVV10 a larger supercell with four k-points makes the relaxation energy 39% higher. Neither cell's value is known to be right. This capture's own is the first cell's, so it and the distance, Huang–Rhys factor, barrier and emission that go with it can't be trusted. The zero-phonon line doesn't depend on it.", "charge_before": 3, "captures": "electron", "zero_phonon_line_eV": 0.72, "relaxation_energy_eV": 0.31, "mean_phonon_energy_meV": 14, "huang_rhys_factor": null, "classical_barrier_to_nonradiative_capture_eV": null, "emission_peak_if_radiative_eV": null, "emission_width_at_300_K_eV": null}}, "bader_charges": {"method": "Bader's partition of r²SCAN+rVV10's density in our DFT code, on VASP's structures and spins, in units of e. They are usually much smaller than formal charges.", "by_the_cell's_charge": {"+3": {"guest": 0.19, "atom_that_it_replaces": 1.01, "nearest_neighbours": [{"element": "Se", "count": 5, "mean_charge": -0.35, "in_the_perfect_crystal": -0.68}]}, "+1": {"guest": 0.22, "atom_that_it_replaces": 1.01, "nearest_neighbours": [{"element": "Se", "count": 6, "mean_charge": -0.45, "in_the_perfect_crystal": -0.68}]}, "−1": {"guest": 0.01, "atom_that_it_replaces": 1.01, "nearest_neighbours": [{"element": "Se", "count": 4, "mean_charge": -0.51, "in_the_perfect_crystal": -0.67}]}, "−3": {"guest": -0.25, "atom_that_it_replaces": 1.01, "nearest_neighbours": [{"element": "Sb", "count": 1, "mean_charge": 0.97, "in_the_perfect_crystal": 1.0}, {"element": "Se", "count": 4, "mean_charge": -0.59, "in_the_perfect_crystal": -0.67}]}}}, "second_code": {"method": "Our DFT code repeated the stable states in r²SCAN+rVV10 as single points on VASP's structures and spins, with its own PAW files and its own energies of the elements. It then searched each for a lower electronic state, with the spin free and the atoms held. The structures, the band edges, any change in a larger supercell and any hydrogen-like estimate are taken from the first calculation, so those aren't checked.", "levels_above_valence_band": {"(+3/+1)": {"VASP_eV": 0.27, "dft_eV": 0.27, "difference_as_percent_of_the_gap": -0.1}, "(+1/−1)": {"VASP_eV": 0.41, "dft_eV": 0.43, "difference_as_percent_of_the_gap": 1.2}, "(−1/−3)": {"VASP_eV": 1.2, "dft_eV": 1.22, "difference_as_percent_of_the_gap": 1.5}}, "formation_energy_from_the_elements_in_mid_gap": {"VASP_eV": 0.52, "dft_eV": 0.56, "difference_as_percent": 7.7}, "search_by_charge": {"+3": "It found no state more than 0.05 eV lower.", "+1": "It found no state more than 0.05 eV lower.", "−1": "It found no state more than 0.05 eV lower.", "−3": "It found no state more than 0.05 eV lower."}}}, "HSE06": {"method": {"name": "HSE06 supercell at one k-point, with the atoms relaxed from where r²SCAN+rVV10 left them after a search in PBEsol, and corrected for its size, with r²SCAN+rVV10's changes of energy in a larger supercell of 120 atoms at four k-points", "program": "Our DFT code, after the semilocal runs in VASP 6.6.1, with our own scripts for the search, the relaxations and the size correction", "known_error": "As it's run here, against 33 measured levels of 4d and 5d metals on a site (21 in Si or Ge), this method was 0.12 eV off on average, or 10% of the gap (32% at worst), and mostly too high, where guessing mid-gap is 26% off. Any that it didn't find in the gap (6) count as at its edge. That passed our mark. The tests of the method as it's run here weren't blind: the calculation, and our rules for which values count, were refined after results on those cases had been seen, though nothing was fitted to them."}, "values": {"host_band_gap_eV": 1.44, "stable_charges": [3, -1, -3], "further_charges_may_be_stable": true, "transition_levels": [{"charges": "+3/-1", "above_valence_band_eV": 0.34, "below_conduction_band_eV": 1.1}, {"charges": "-1/-3", "above_valence_band_eV": 1.29, "below_conduction_band_eV": 0.16}]}}, "DD-RSH-CAM": {"method": {"name": "DD-RSH-CAM supercell at one k-point, with the atoms relaxed from where r²SCAN+rVV10 left them after a search in PBEsol, and corrected for its size, with r²SCAN+rVV10's changes of energy in a larger supercell of 120 atoms at four k-points", "program": "Our DFT code, after the semilocal runs in VASP 6.6.1, with our own scripts for the search, the relaxations and the size correction", "known_error": "As it's run here, against 31 measured levels of 4d and 5d metals on a site (21 in Si or Ge), this method was 0.17 eV off on average, or 13% of the gap (32% at worst), and mostly too high, where guessing mid-gap is 25% off. Any that it didn't find in the gap (6) count as at its edge. That passed our mark. It gave no value for 2 more. The tests of the method as it's run here weren't blind: the calculation, and our rules for which values count, were refined after results on those cases had been seen, though nothing was fitted to them."}, "values": {"host_band_gap_eV": 1.37, "stable_charges": [3, -1, -3], "transition_levels": [{"charges": "+3/-1", "above_valence_band_eV": 0.3, "below_conduction_band_eV": 1.07}, {"charges": "-1/-3", "above_valence_band_eV": 1.23, "below_conduction_band_eV": 0.14}]}}}, "formation_energy_from_the_elements_in_mid_gap": {"about": "The guest comes from its element at 0 K, and any atom that it replaces returns to its own, so no compound limits their chemical potentials. The Fermi level is in the middle of HSE06's gap, and each method has its own lowest charge there. The elements have r²SCAN's structures and magnetic orders in each method, but for weak moments and moves worth under 0.05 eV, and any change that r²SCAN found in a larger supercell is added in each. Unless it's noted otherwise, the r²SCAN and rev-vdW-DF2 values are VASP's, shifted by our DFT code's difference from it on single points in r²SCAN. The HSE06 value comes from the same code and supercells as its levels, with no dispersion forces. The rev-vdW-DF2 value comes from single points in VASP on r²SCAN's structures and spins, at each charge within 0.5 eV of the lowest in r²SCAN. HSE06's and rev-vdW-DF2's formation energies haven't been checked against measurements. HSE06's value rests on elemental Pt, and a hybrid is poorly suited to a metal with partly filled d bands.", "r²SCAN+rVV10": {"program": "VASP, shifted towards our DFT code", "charge": -1, "energy_eV": 0.56}, "HSE06": {"program": "our DFT code", "charge": -1, "energy_eV": 0.12, "by_charge_with_fermi_level_at_valence_band_top_eV": {"+3": -0.5, "−1": 0.84, "−3": 3.42}}, "rev-vdW-DF2": {"program": "VASP, shifted towards our DFT code", "charge": -1, "energy_eV": 0.68}, "agreement": {"on_the_sign": "they agree", "spread_eV": 0.56, "spread_as_percent_of_the_mean_size": 124}}, "explaining_quantities": {"about": "These are for the first supercell, and the charges that came out stable, except those whose energy is only an estimate. Each functional relaxes from the last one's structure, and stops once it's predicted to gain under 8 meV more (16 in r²SCAN, after its first step), so distances may be a few hundredths of an Å off its own minimum, or still the last one's. One k-point can split bonds that should be equal, by as much as 6% for a soft centre in a narrow gap, and so a splitting of that size doesn't show a real distortion. A guest's move off its site may be false too. Orbitals are Kohn–Sham ones at the supercell's one k-point, which misses the band edges, and count from that functional's own valence-band top with no correction for the cell's charge, so they aren't transition levels. The nearest atoms needn't all be bonded.", "host_band_edges_on_r²SCAN+rVV10's_structure_with_the_mean_potentials_aligned": {"r²SCAN+rVV10": {"valence_band_top_eV": 0.0, "conduction_band_bottom_eV": 1.09}, "HSE06": {"valence_band_top_eV": -0.21, "conduction_band_bottom_eV": 1.21}}, "host_static_permittivity_in_r²SCAN_principal_values": [12.8, 101.4, 108.6], "r²SCAN+rVV10": {"moments_and_shares": "within VASP's atomic spheres", "nearest_atoms_of_the_replaced_atom_Å": {"Se": [2.67, 2.68, 2.69, 3.2, 3.22, 3.25]}, "by_charge": {"+3": {"nearest_atoms_Å": {"Se": [2.44, 2.48, 2.49, 2.5, 2.54, 3.39]}, "guest_off_its_site_Å": 0.64, "largest_move_of_a_host_atom_Å": 0.91, "the_cell's_moment_μB": 0, "highest_filled_orbital": {"eV": -0.06, "percent_on_the_guest": 0}, "lowest_empty_orbital": {"eV": 0.54, "percent_on_the_guest": 36}}, "+1": {"nearest_atoms_Å": {"Se": [2.48, 2.53, 2.54, 2.56, 2.6, 2.7]}, "largest_move_of_a_host_atom_Å": 0.72, "the_cell's_moment_μB": 0, "highest_filled_orbital": {"eV": -0.09, "percent_on_the_guest": 1}, "lowest_empty_orbital": {"eV": 0.86, "percent_on_the_guest": 30}}, "-1": {"nearest_atoms_Å": {"Se": [2.43, 2.44, 2.48, 2.49], "Sb": [3.41, 4.0]}, "guest_off_its_site_Å": 1.17, "largest_move_of_a_host_atom_Å": 0.77, "the_cell's_moment_μB": 0, "highest_filled_orbital": {"eV": 0.08, "percent_on_the_guest": 15}, "lowest_empty_orbital": {"eV": 1.27, "percent_on_the_guest": 23}}, "-3": {"nearest_atoms_Å": {"Se": [2.44, 2.44, 2.7, 2.92], "Sb": [2.61, 3.78]}, "guest_off_its_site_Å": 1.8, "largest_move_of_a_host_atom_Å": 0.56, "the_cell's_moment_μB": 0, "highest_filled_orbital": {"eV": 0.45}, "lowest_empty_orbital": {"eV": 1.38, "percent_on_the_guest": 3}}}}, "HSE06": {"moments_and_shares": "Hirshfeld's and Voronoi's, in our DFT code", "nearest_atoms_of_the_replaced_atom_Å": {"Se": [2.64, 2.66, 2.67, 3.21, 3.25, 3.26]}, "by_charge": {"+3": {"nearest_atoms_Å": {"Se": [2.44, 2.45, 2.47, 2.49, 2.52, 3.39]}, "guest_off_its_site_Å": 0.65, "largest_move_of_a_host_atom_Å": 0.94, "the_cell's_moment_μB": 0, "highest_filled_orbital": {"eV": -0.04, "percent_on_the_guest": 0}, "lowest_empty_orbital": {"eV": 0.93, "percent_on_the_guest": 27}}, "-1": {"nearest_atoms_Å": {"Se": [2.43, 2.43, 2.44, 2.47], "Sb": [3.55, 4.0]}, "guest_off_its_site_Å": 1.09, "largest_move_of_a_host_atom_Å": 0.78, "the_cell's_moment_μB": 0, "highest_filled_orbital": {"eV": 0.07, "percent_on_the_guest": 7}, "lowest_empty_orbital": {"eV": 1.76, "percent_on_the_guest": 7}}, "-3": {"nearest_atoms_Å": {"Se": [2.43, 2.43, 2.78, 3.05], "Sb": [2.56, 3.81]}, "guest_off_its_site_Å": 1.82, "largest_move_of_a_host_atom_Å": 0.52, "the_cell's_moment_μB": 0, "highest_filled_orbital": {"eV": 0.37, "percent_on_the_guest": 17}, "lowest_empty_orbital": {"eV": 1.78, "percent_on_the_guest": 1}}}}, "DD-RSH-CAM": {"moments_and_shares": "Hirshfeld's and Voronoi's, in our DFT code", "nearest_atoms_of_the_replaced_atom_Å": {"Se": [2.66, 2.67, 2.68, 3.2, 3.25, 3.25]}, "by_charge": {"+3": {"nearest_atoms_Å": {"Se": [2.44, 2.45, 2.48, 2.49, 2.53, 3.38]}, "guest_off_its_site_Å": 0.64, "largest_move_of_a_host_atom_Å": 0.94, "the_cell's_moment_μB": 0, "highest_filled_orbital": {"eV": -0.05, "percent_on_the_guest": 0}, "lowest_empty_orbital": {"eV": 0.89, "percent_on_the_guest": 25}}, "-1": {"nearest_atoms_Å": {"Se": [2.43, 2.43, 2.45, 2.47], "Sb": [3.54, 4.0]}, "guest_off_its_site_Å": 1.1, "largest_move_of_a_host_atom_Å": 0.77, "the_cell's_moment_μB": 0, "highest_filled_orbital": {"eV": 0.04, "percent_on_the_guest": 5}, "lowest_empty_orbital": {"eV": 1.68, "percent_on_the_guest": 8}}, "-3": {"nearest_atoms_Å": {"Se": [2.43, 2.43, 2.81, 3.09], "Sb": [2.56, 3.81]}, "guest_off_its_site_Å": 1.84, "largest_move_of_a_host_atom_Å": 0.52, "the_cell's_moment_μB": 0, "highest_filled_orbital": {"percent_on_the_guest": 16}, "lowest_empty_orbital": {"eV": 1.71, "percent_on_the_guest": 1}}}}}, "structure": {"host": {"relaxed_in": "r²SCAN+rVV10", "relaxed_by": "our DFT code", "cell": {"a": 12.011, "b": 3.989, "c": 11.609}, "sites": [["Sb", "4c", 0.0304, 0.25, 0.171], ["Sb", "4c", 0.3552, 0.25, 0.9615], ["Se", "4c", 0.0531, 0.25, 0.6286], ["Se", "4c", 0.2104, 0.25, 0.3061], ["Se", "4c", 0.3721, 0.25, 0.5542]], "starting_structure": "a measured one from the Crystallography Open Database"}, "defect_in_r²SCAN+rVV10": {"supercell_vectors_Å": [[0.0, 0.0, -11.609], [0.0, -11.966, 0.0], [-12.011, 0.0, 0.0]], "the_16_nearest_atoms_from_the_guest_by_charge_Å": {"+3": [["Se", 0.48, 1.55, -1.83], ["Se", 2.21, 0.13, 1.11], ["Se", -0.85, -1.68, 1.63], ["Se", 0.98, -1.67, -1.59], ["Se", -0.89, 1.86, 1.48], ["Se", -1.35, 0.61, -3.04], ["Sb", 1.5, -1.95, 2.87], ["Se", -3.77, 0.21, -0.4], ["Sb", 1.42, 2.16, 2.81], ["Sb", -0.18, -3.78, -0.57], ["Sb", -0.36, 4.17, -0.46], ["Sb", -2.14, 0.2, 3.64], ["Se", 2.09, -3.87, 0.93], ["Se", 2.03, 4.07, 0.82], ["Se", 0.26, 0.21, 4.72], ["Sb", 3.81, 0.21, -3.05]], "+1": [["Se", 2.06, 0.0, 1.39], ["Se", 1.02, 1.93, -1.28], ["Se", 1.02, -1.91, -1.33], ["Se", -0.98, -1.71, 1.64], ["Se", -0.98, 1.71, 1.69], ["Se", -1.75, 0.03, -2.06], ["Sb", 1.25, -1.95, 3.15], ["Sb", 1.24, 1.93, 3.19], ["Sb", -0.18, -3.94, 0.0], ["Sb", -0.2, 3.98, 0.03], ["Se", -4.05, 0.03, 0.22], ["Sb", -0.65, 1.96, -3.67], ["Sb", -0.68, -1.95, -3.8], ["Sb", 3.72, 0.0, -2.48], ["Se", 2.0, -4.09, 1.48], ["Se", 1.99, 4.09, 1.51]], "-1": [["Se", 0.38, -2.33, -0.59], ["Se", 0.44, 2.33, -0.58], ["Se", -1.96, 0.02, -1.51], ["Se", 1.4, 0.01, 2.06], ["Sb", 3.04, 0.02, -1.55], ["Sb", -1.28, -2.04, -3.19], ["Sb", -1.31, 2.12, -3.14], ["Se", -1.85, -1.92, 3.14], ["Se", -1.85, 1.94, 3.13], ["Sb", -0.94, 4.0, 0.84], ["Sb", -0.99, -4.04, 0.8], ["Sb", 0.6, -1.93, 3.92], ["Sb", 0.57, 1.94, 4.0], ["Se", 2.31, -1.97, -3.37], ["Se", 2.31, 2.01, -3.38], ["Se", 4.22, -1.96, 0.34]], "-3": [["Se", -0.02, -2.41, -0.37], ["Se", 0.03, 2.42, -0.35], ["Sb", 2.38, 0.01, -1.06], ["Se", 0.67, 0.02, 2.61], ["Se", -2.73, 0.04, -1.02], ["Sb", -1.86, -1.95, -2.64], ["Sb", -1.92, 2.06, -2.64], ["Se", 1.84, -1.99, -3.0], ["Se", 1.83, 2.03, -3.0], ["Se", 3.7, -1.97, 0.72], ["Se", 3.71, 2.03, 0.71], ["Sb", -1.37, 3.97, 1.27], ["Sb", -1.4, -3.98, 1.25], ["Se", -2.35, -1.94, 3.64], ["Se", -2.35, 1.99, 3.64], ["Sb", 0.1, -1.87, 4.47]]}}}, "notes": {"on all the methods": ["Charges from +3 to −3 were calculated, in a supercell of 60 atoms whose images lie 11.6 Å apart. There, at one mean-value k-point, away from Γ, VASP relaxed 170 defect structures with PBEsol, and then, with r²SCAN+rVV10, the best at each charge that the defect held. A relaxation stops, often at its first step in the second functional, once it is predicted to gain under 4 meV more in the first or 8 meV in the second (16 after its first step), and that gain is counted. One that runs out of steps may have up to 50 meV left. The size correction (after Kumagai and Oba) uses a static permittivity of 13 to 109 by axis. Of the structures in PBEsol, 76 began from random distortions on the reported site, at charges of +3, +2, +1, 0, −1, −2 and −3, and 13 of these came to no usable end. Where PBEsol left other forms near the best there, the lowest few were relaxed in r²SCAN+rVV10 too. Last, 14 in PBEsol began from the best structure of a nearby charge. That stage, with its finds carried to nearby charges, lowered the first supercell's own state by 0.10 eV at +1. Since the first supercell's size can decide between close structures, one more of them, at a charge of −3, was relaxed in r²SCAN+rVV10 in a larger one too. No clearly lower state came of that. Each of two sites of Sb had its own search through the charges. The numbers here are for the site Sb1, on which the defect costs least in r²SCAN+rVV10, to within 0.05 eV, at a charge of −1.", "The levels on the other site are only for information, and are from r²SCAN+rVV10's energies in the first supercell, counted from HSE06's valence-band top. On Sb2 it costs 0.33 eV more in mid-gap, and has (+1/0) at 0.50 eV; (0/−1) at 0.81 eV.", "Only the nearest neighbours are listed, so longer bonds may be left out.", "An element's sites are numbered in the order in which the structure lists them.", "Every value leaves out spin–orbit coupling, which in r²SCAN+rVV10 narrows the host's gap by 0.09 eV (8%). It is strong in the 5d shell of Pt, so any level or spin that involves that shell is less sure.", "The host was relaxed with its symmetry kept. On a coarser k-mesh that both codes took, VASP's gap with the supercell's PAW files differs from our DFT code's in HSE06 by −0.030 eV (−2.1%), and in DD-RSH-CAM by −0.054 eV (−4.0%). The conduction-band bottom is set by our DFT code's gap, so depths below it from VASP's cells would change by as much against VASP's own.", "DD-RSH-CAM's share of exact exchange comes from the electronic permittivity in r²SCAN, and wasn't made self-consistent. Fitted to the screening in the random-phase approximation on r²SCAN's bands, its inverse range is 1.19 Å⁻¹.", "The search can still miss a lower structure. In 91 settled defects of a random sample, twelve further random starting structures at each charge that they held lowered the least energy at some Fermi level by over 0.1 eV in 11, in r²SCAN's first supercell. The median of those falls was 0.4 eV (17% of the gap), and the largest 1.9 eV. Counting unstable charges too, 27 of 424 states fell by over 0.1 eV. This record's values include no such further random structures.", "At a charge of +1, the stage with random starts replaced the search's earlier state, for a gain of under 0.5 eV. That earlier state didn't go on to any larger supercell or hybrid, where it could be the lower. ", "To scale any error here, 0.1 eV is 7.1% of this crystal's gap in HSE06. The tests and other runs of ours that the methods' notes cite mostly used earlier builds of the programs."], "on r²SCAN+rVV10": ["Aligned by the mean electrostatic potential, HSE06's valence-band top lies 0.21 eV below r²SCAN+rVV10's, and its conduction-band bottom 0.12 eV above r²SCAN+rVV10's, whose gap is 1.09 eV with the supercell's settings. Unless it is said below, a deep level stays put while those edges move, so its depth changes by that edge's shift.", "With r²SCAN+rVV10, VASP also relaxed the states that are stable or nearly so in a larger supercell, of 120 atoms whose images lie 16.7 Å apart, and corrected them likewise. That changed their energies by −0.13 eV at +3, +0.03 eV at +2, +0.10 eV at +1, −0.03 eV at 0, −0.06 eV at −1, +0.10 eV at −2 and +0.23 eV at −3. In that cell they and the perfect crystal were last relaxed with four k-points in place of one, which by itself changed their energies by up to 0.03 eV, except that a state with a trapped or a widely spread carrier kept one, and takes that change from a state without it. The results include those changes, while the structures and the relaxation that follows a capture are the first cell's. Any other charge takes the change of the nearest one that was repeated. Counting from the valence-band top, the first cell alone gave (+3/+1) at 0.15 eV; (+1/−1) at 0.49 eV; (−1/−3) at 1.06 eV. A still larger cell might move (+3/+1) and (−1/−3) by up to as much again, either way.", "The level (+3/+1) takes more than one electron at once (negative U), and there the charge +2 lies 0.42 eV higher. The level (+1/−1) takes more than one electron at once (negative U), and there the charge 0 lies 0.32 eV higher. The level (−1/−3) takes more than one electron at once (negative U), and there the charge −2 lies 0.40 eV higher.", "At a charge of +1, it has 6 Se at 2.48 to 2.70 Å, where Sb had 6 Se at 2.67 to 3.23 Å, and 3 Se atoms have moved 0.7 Å towards the defect's site. At a charge of +3, it has 6 Se at 2.44 to 3.39 Å, where Sb had 6 Se at 2.67 to 3.23 Å, and lies 0.6 Å off the site, and 2 Se atoms have moved 0.7 to 0.9 Å towards the defect's site, and two Se have formed a bond of 2.39 Å. At a charge of −1, it has 4 Se at 2.43 to 2.49 Å, where Sb had 6 Se at 2.67 to 3.23 Å (of which 2 Se are now 4.12 Å away), and lies 1.2 Å off the site, and one Se atom has moved 0.8 Å towards the defect's site. At a charge of −3, it has 4 Se at 2.44 to 2.92 Å and 1 Sb at 2.61 Å, where Sb had 6 Se at 2.67 to 3.23 Å (of which 2 Se are now 4.76 Å away), and lies 1.8 Å off the site.", "At a charge of +3 the defect can capture an electron from the conduction-band bottom, which frees 0.72 eV. The atoms then move, by 7.8 amu^½ Å in mass-weighted distance, and give 0.31 eV to phonons. Of that relaxation, 0.05 eV is the correction for the cell's size, mostly for the ions' polarisation beyond it. The motion and its forces are only those within the cell. By the forces that set off that motion, the phonons' mean energy is 14 meV. Any error in HSE06's gap passes into these energies. This capture is at the level (+3/+2), 0.69 eV above the valence-band top and 0.72 eV below the conduction-band bottom. That isn't among the levels above, since the state at a charge of +2 misses being stable by 0.42 eV where it comes nearest. In that state, with one unpaired electron and 77% of the atoms' spin on one Pt and one Se, it has 5 Se at 2.41 to 2.60 Å, where Sb had 6 Se at 2.67 to 3.23 Å (of which 1 Se is now 3.54 Å away), and lies 0.6 Å off the site, and one Se atom has moved 1.2 Å towards the defect's site, and two Se have formed a bond of 2.41 Å. This isn't the light of a transition within Pt's own d or f shells, which wasn't calculated. In our tests of an earlier version of this method in GaN, emission peaks were 0.15 to 0.9 eV too low, or 4 to 26% of its gap. In r²SCAN+rVV10 a larger supercell with four k-points makes the relaxation energy 39% higher. Neither cell's value is known to be right. This capture's own is the first cell's, so it and the distance, Huang–Rhys factor, barrier and emission that go with it can't be trusted. The zero-phonon line doesn't depend on it.", "Where Pt has a partly filled d or f shell, its levels are less sure, since r²SCAN misplaces such a shell. That near the valence-band top, and at so high a charge, (+3/+1) may not lie in the gap at all, given the error of the correction for the cell's size. That near the conduction-band bottom, and at so high a charge, (−1/−3) may not lie in the gap at all, given the error of the correction for the cell's size.", "With the Fermi level less than 0.03 eV below the conduction-band bottom its energy is below zero, so it would form until it had pushed the Fermi level back.", "The chemical potentials rest on energies at 0 K in r²SCAN+rVV10, by our DFT code, of the elements, the host and any competing phases, each relaxed within its symmetry and searched for lower magnetic states in small cells. Those phases were picked from lists of known and predicted crystals by earlier calculations and learned potentials' estimates, so one may have been missed. Unmeasured cells that seem to be only the host with a little of the guest weren't counted."], "on HSE06": ["Our DFT code then relaxed the perfect cell and seven of the defect's structures in HSE06, on the same lattice but without dispersion forces. The perfect cell's atoms moved by up to 0.03 Å, which gained 0.14 eV, and the defect's structures were given the same moves beforehand. The valence-band top and the gap of 1.44 eV are HSE06's by our DFT code for the crystal's own cell, whose atoms were relaxed likewise, but on a k-mesh and with its symmetry kept. That widened the gap by 0.03 eV.", "At each structure's end our DFT code searched for a lower electronic state, with the net spin free. The atoms were held in that search, so it can miss a state that is lower only once they have moved. For the states that count it found none more than 0.03 eV lower.", "With r²SCAN+rVV10, VASP also relaxed the states that are stable or nearly so in a larger supercell, of 120 atoms whose images lie 16.7 Å apart, and corrected them likewise. That changed their energies by −0.13 eV at +3, +0.03 eV at +2, +0.10 eV at +1, −0.03 eV at 0, −0.06 eV at −1, +0.10 eV at −2 and +0.23 eV at −3. In that cell they and the perfect crystal were last relaxed with four k-points in place of one, which by itself changed their energies by up to 0.03 eV, except that a state with a trapped or a widely spread carrier kept one, and takes that change from a state without it. HSE06 wasn't run in that cell, and its energies at those charges are given the same changes. A still larger cell might move a level by up to as much again, either way. Any other charge takes the change of the nearest one that was repeated.", "As the Fermi level rises through the gap, the defect's charge goes from +3 to −1, then −3. (+3/−1) lies 0.34 eV above the valence-band top and 1.10 eV below the conduction-band bottom. It takes more than one electron at once (negative U), and there the charge +2 lies 0.19 eV higher, +1 lies 0.04 eV higher and 0 lies 0.14 eV higher. (−1/−3) lies 1.29 eV above the valence-band top and 0.16 eV below the conduction-band bottom. It takes more than one electron at once (negative U), and there the charge −2 lies 0.38 eV higher.", "Counting from the valence-band top, the study from r²SCAN+rVV10's energies, in HSE06's gap of 1.41 eV on r²SCAN's structure, has (+3/+1) at 0.27 eV; (+1/−1) at 0.41 eV; (−1/−3) at 1.20 eV.", "At a charge of +3, it has 5 Se at 2.44 to 2.52 Å, where Sb had 3 Se at 2.64 to 2.67 Å, and lies 0.6 Å off the site, and 2 Se atoms have moved 0.7 to 0.9 Å towards the defect's site, and two Se have formed a bond of 2.35 Å. At a charge of −1, it has 4 Se at 2.43 to 2.47 Å, where Sb had 3 Se at 2.64 to 2.67 Å, and lies 1.1 Å off the site, and one Se atom has moved 0.8 Å towards the defect's site. At a charge of −3, it has 3 Se at 2.43 to 2.78 Å and 1 Sb at 2.56 Å, where Sb had 3 Se at 2.64 to 2.67 Å, and lies 1.8 Å off the site.", "At a charge of +1 it can rearrange, but the best such structure that was found misses being stable by 0.04 eV where it comes nearest: it has 6 Se at 2.45 to 2.72 Å, where Sb had 3 Se at 2.64 to 2.67 Å, and 3 Se atoms have moved 0.7 Å towards the defect's site.", "The defect's own relaxation in HSE06 gained 0.05 eV at +3, 0.13 eV at +2, 0.04 eV at +1, 0.05 eV at 0, 0.05 eV at −1, 0.04 eV at −2 and 0.07 eV at −3.", "The following capture's numbers are only for information, and aren't settled, since one of its two states isn't counted as stable. At a charge of −3 the defect can capture a hole from the valence-band top, which frees 0.91 eV. The atoms then move, by 7.9 amu^½ Å in mass-weighted distance, and give 0.38 eV to phonons, so the emission peaks at 0.53 eV. Of that relaxation, 0.04 eV is the correction for the cell's size, mostly for the ions' polarisation beyond it. The motion and its forces are only those within the cell. By the forces that set off that motion, the phonons' mean energy is 11 meV, and so the Huang–Rhys factor is 33. That makes the band 0.16 eV wide at half its height in the cold, and 0.33 eV at 300 K. The two states' parabolas cross 0.18 eV up, which is the classical barrier to capture without light. Any error in HSE06's gap passes into these energies. This capture is at the level (−2/−3), 0.91 eV above the valence-band top and 0.53 eV below the conduction-band bottom. That isn't among the levels above, since the state at a charge of −2 misses being stable by 0.38 eV where it comes nearest. In that state, with one unpaired electron and 38% of the atoms' spin on one Pt and one Se, it has 4 Se at 2.44 to 2.62 Å and 1 Sb at 2.88 Å, where Sb had 3 Se at 2.64 to 2.67 Å, and lies 1.5 Å off the site, and one Se atom has moved 0.8 Å towards the defect's site.", "Where Pt has a partly filled d or f shell, its levels are less sure, since its starting structures and spins come from semilocal functionals, and a hybrid too can misplace such a shell. That near the conduction-band bottom, and at so high a charge, (−1/−3) may not lie in the gap at all, given the error of the correction for the cell's size."], "on DD-RSH-CAM": ["Our DFT code then relaxed the perfect cell and seven of the defect's structures in DD-RSH-CAM, on the same lattice but without dispersion forces. The perfect cell's atoms moved by up to 0.03 Å, which gained 0.07 eV, and the defect's structures were given the same moves beforehand. The valence-band top and the gap of 1.37 eV are DD-RSH-CAM's by our DFT code for the crystal's own cell, whose atoms were relaxed likewise, but on a k-mesh and with its symmetry kept. That widened the gap by 0.02 eV. DD-RSH-CAM's share of exact exchange falls from 100% at short range to 7% at long range, which is the inverse of the crystal's electronic permittivity, and is half way between at 0.4 Å.", "At each structure's end our DFT code searched for a lower electronic state, with the net spin free. The atoms were held in that search, so it can miss a state that is lower only once they have moved. For the states that count it found none more than 0.03 eV lower.", "With r²SCAN+rVV10, VASP also relaxed the states that are stable or nearly so in a larger supercell, of 120 atoms whose images lie 16.7 Å apart, and corrected them likewise. That changed their energies by −0.13 eV at +3, +0.03 eV at +2, +0.10 eV at +1, −0.03 eV at 0, −0.06 eV at −1, +0.10 eV at −2 and +0.23 eV at −3. In that cell they and the perfect crystal were last relaxed with four k-points in place of one, which by itself changed their energies by up to 0.03 eV, except that a state with a trapped or a widely spread carrier kept one, and takes that change from a state without it. DD-RSH-CAM wasn't run in that cell, and its energies at those charges are given the same changes. A still larger cell might move a level by up to as much again, either way. Any other charge takes the change of the nearest one that was repeated.", "As the Fermi level rises through the gap, the defect's charge goes from +3 to −1, then −3. (+3/−1) lies 0.30 eV above the valence-band top and 1.07 eV below the conduction-band bottom. It takes more than one electron at once (negative U), and there the charge +2 lies 0.22 eV higher, +1 lies 0.13 eV higher and 0 lies 0.13 eV higher. (−1/−3) lies 1.23 eV above the valence-band top and 0.14 eV below the conduction-band bottom. It takes more than one electron at once (negative U), and there the charge −2 lies 0.35 eV higher.", "Counting from the valence-band top, the study from r²SCAN+rVV10's energies, in HSE06's gap of 1.4 eV, has (+3/+1) at 0.27 eV; (+1/−1) at 0.41 eV; (−1/−3) at 1.20 eV. That puts (+3/+1) 1.14 eV, (+1/−1) 1.00 eV and (−1/−3) 0.21 eV below HSE06's conduction-band bottom.", "At a charge of +3, it has 5 Se at 2.44 to 2.53 Å, where Sb had 5 Se at 2.65 to 3.23 Å, and lies 0.6 Å off the site, and 2 Se atoms have moved 0.7 to 0.9 Å towards the defect's site, and two Se have formed a bond of 2.35 Å. At a charge of −1, it has 4 Se at 2.43 to 2.47 Å, where Sb had 5 Se at 2.65 to 3.23 Å (of which 2 Se are now 4.13 Å away), and lies 1.1 Å off the site, and one Se atom has moved 0.8 Å towards the defect's site. At a charge of −3, it has 3 Se at 2.43 to 2.81 Å and 1 Sb at 2.56 Å, where Sb had 5 Se at 2.65 to 3.23 Å (of which 2 Se are now 4.82 Å away), and lies 1.8 Å off the site.", "At a charge of +1 it can rearrange, but the best such structure that was found misses being stable by 0.13 eV where it comes nearest: it has 6 Se at 2.45 to 2.73 Å, where Sb had 5 Se at 2.65 to 3.23 Å, and 3 Se atoms have moved 0.7 Å towards the defect's site.", "The defect's own relaxation in DD-RSH-CAM gained 0.03 eV at +3, 0.09 eV at +2, 0.03 eV at +1, 0.04 eV at 0, 0.04 eV at −1, 0.04 eV at −2 and 0.06 eV at −3.", "The following capture's numbers are only for information, and aren't settled, since one of its two states isn't counted as stable. At a charge of +3 the defect can capture an electron from the conduction-band bottom, which frees 0.85 eV. The atoms then move, by 9.3 amu^½ Å in mass-weighted distance, and give 0.41 eV to phonons, so the emission peaks at 0.44 eV. Of that relaxation, 0.08 eV is the correction for the cell's size, mostly for the ions' polarisation beyond it. The motion and its forces are only those within the cell. By the forces that set off that motion, the phonons' mean energy is 14 meV, and so the Huang–Rhys factor is 29. That makes the band 0.18 eV wide at half its height in the cold, and 0.35 eV at 300 K. The two states' parabolas cross 0.12 eV up, which is the classical barrier to capture without light. Any error in DD-RSH-CAM's gap passes into these energies. This capture is at the level (+3/+2), 0.52 eV above the valence-band top and 0.85 eV below the conduction-band bottom. That isn't among the levels above, since the state at a charge of +2 misses being stable by 0.22 eV where it comes nearest. In that state, with one unpaired electron and 74% of the atoms' spin on one Pt and one Se, it has 5 Se at 2.41 to 2.63 Å, where Sb had 5 Se at 2.65 to 3.23 Å, and lies 0.5 Å off the site, and one Se atom has moved 1.2 Å towards the defect's site, and two Se have formed a bond of 2.35 Å.", "Where Pt has a partly filled d or f shell, its levels are less sure, since its starting structures and spins come from semilocal functionals, and a hybrid too can misplace such a shell. That near the valence-band top, and at so high a charge, (+3/−1) may not lie in the gap at all, given the error of the correction for the cell's size. That near the conduction-band bottom, and at so high a charge, (−1/−3) may not lie in the gap at all, given the error of the correction for the cell's size."]}, "run_times": ["HSE06 single point, with a search for lower states, in our DFT code, 2 runs (60 atoms): 1,031 to 1,110 s each on 8 vCPUs (Intel Xeon).", "HSE06 relaxation, with a search for lower states, in our DFT code, 8 runs (60 atoms): 805 to 1,776 s each on 8 vCPUs (AMD EPYC, Intel Xeon).", "HSE06 band edges of the host in our DFT code, 2 runs (20 atoms): 35 to 47 s each on 16 vCPUs (AMD EPYC).", "HSE06 relaxation of the host's own cell in our DFT code (20 atoms): 90 s on 8 vCPUs (AMD EPYC).", "DD-RSH-CAM single point, with a search for lower states, in our DFT code, 2 runs (60 atoms): 725 to 1,238 s each on 8 vCPUs (AMD EPYC, Intel Xeon).", "DD-RSH-CAM relaxation, with a search for lower states, in our DFT code, 8 runs (60 atoms): 625 to 2,307 s each on 8 vCPUs (Intel Xeon).", "DD-RSH-CAM band edges of the host in our DFT code, 2 runs (20 atoms): 53 to 59 s each on 16 vCPUs (AMD EPYC).", "DD-RSH-CAM relaxation of the host's own cell in our DFT code (20 atoms): 147 s on 8 vCPUs (AMD EPYC).", "HSE06 single point of a reference in our DFT code, 2 runs (1 to 2 atoms): 9 to 79 s each on 8 vCPUs (AMD EPYC, Intel Xeon).", "r²SCAN+rVV10 single point, with a search for lower states, in our DFT code, 5 runs (60 atoms): 73 to 271 s each on 8 vCPUs (AMD EPYC, Intel Xeon).", "r²SCAN+rVV10 single point of a reference in our DFT code, 2 runs (1 to 2 atoms): 4 to 14 s each on 8 vCPUs (AMD EPYC, Intel Xeon)."]}